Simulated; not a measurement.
{"material": "amorphous Ti₀.₈Ta₀.₂O₂.₁ on InSb", "family": "amorphous insulators on silicon, germanium and other cubic channels", "design": {"channel": "InSb", "host": "Ti", "guest": "Ta", "share": 0.2, "nitrogen": 0}, "what": "one periodic stack of amorphous Ti₀.₈Ta₀.₂O₂.₁ and InSb(001), with two interfaces", "formula": "In48Ta12Ti48O138Sb40", "method": "A stack is periodic, with two abrupt interfaces on InSb(001), and has no native oxide, interlayer, hydrogen or fixed charge. Both of the channel's faces end in In. The insulator has just enough extra anions to take the electrons of the faces' cut bonds. The insulator was melted and quenched between the faces by the learned potential PET-MAD, with every mass set to 25 u, under restraints that keep the channel whole, its back bonds free of anions, the anions apart and the film unpolarised. Then r²SCAN relaxed it for up to about eight steps at one k-point, with the channel's inner planes held, and lined up the two sides by the potentials at their atoms. The insulator's edges are medians over 6 cells of the glass alone, which PET-MAD quenched and r²SCAN relaxed. They are from PBE0 with 1/ε∞ of exact exchange, in one snapshot of PET-MAD's zero-point and 300 K vibrations. The channel's edges are HSE06's at r²SCAN's lattice, with the valence edge raised as spin–orbit coupling raises r²SCAN's. The code is our DFT code, but for the channel's lattice and spin–orbit shift and the glass's ε∞, which are VASP's.", "check_against_measurements": {"summary": "This method failed its check, against internal photoemission from one group on 12 channels and photoemission from seven groups on silicon. Between channels, a change in the insulator's conduction edge over the channel's valence edge was 0.68 eV off (root mean square), where 0.5 was allowed and predicting no change gives 0.70. A change of insulator was 0.69 eV off for electrons, against 0.64, and 0.87 for holes, against 0.92. Without silica, both were about twice as far off as predicting no change. Against internal photoemission, the conduction edges of insulators other than silica lay 0.5 eV too low on silicon, on average, and 0.5 eV too high on germanium. Barriers for holes were 0.7 eV too high on average, and Al₂O₃'s and HfO₂'s on silicon 0.9 to 2.3 eV too high. Nine of the alloy channels weren't compared, SiGe among them. The channel's gap, which the barrier for electrons subtracts, is unchecked, as are the density, the permittivity and the bonds.", "properties": {}}, "caveats": ["The potential feels no long-range field, and it sets where the ions near the interface end up, and so the interface's dipole. Melting eight pairs again in r²SCAN moved their mean barriers by up to 0.7 eV, and the standard errors leave that out.", "A stack has a gap if r²SCAN gives it over 0.3 eV at its one k-point. The others are averaged in, and the mean is unsound if they are the majority.", "By our own rule, a cell is partly crystallised if its cations' strongest Bragg peak is over half a perfect crystal's. Glassy ones have 0.15 to 0.4 of it, and some lie between.", "The hybrid's gaps of these glasses can miss those of real films by about 2 eV either way. Silica's is 9.9 eV against a measured 8.9 (Afanas'ev and Stesmans, 2000)."], "caution": "Some of these results are doubtful; see the notes after them.", "this_stack": {"electron_barrier_ev": 1.681, "hole_barrier_ev": 3.168, "r2scan_gap_at_one_k_point_ev": 1.041}, "mean_of_all_stacks": {"electron_barrier_ev": 1.796, "hole_barrier_ev": 3.053, "percent_with_a_gap": 100.0}, "partly_crystallised": false, "strongest_bragg_peak_of_the_cations": 0.205, "mean_atom_of_the_channel_faces": {"bonds_to_insulator_anions": 2.5, "bonds_to_insulator_cations": 0.25, "bonds_along_the_face": 0.0, "share_with_under_four_bonds": 0.0}, "largest_force_left_ev_angstrom": 0.072, "quench_ps": 15.0, "structure_from_learned_potential": {"lattice_angstrom": [[13.113, 0.0, 0.0], [0.0, 13.113, 0.0], [0.0, 0.0, 35.05]], "sites_fractional": [["In", 0.912, 0.0602, 0.4882], ["In", 0.3002, 0.2605, 0.4651], ["In", 0.0312, 0.5052, 0.4664], ["In", 0.2196, 0.7189, 0.4573], ["In", 0.494, 0.9641, 0.4626], ["In", 0.77, 0.2724, 0.4599], ["In", 0.5164, 0.5047, 0.4641], ["In", 0.7356, 0.6997, 0.4573], ["Sb", 0.1408, 0.3632, 0.4238], ["Sb", 0.3791, 0.1061, 0.4191], ["Sb", 0.1051, 0.8862, 0.4298], ["Sb", 0.3758, 0.6168, 0.418], ["Sb", 0.6278, 0.3779, 0.416], ["Sb", 0.8735, 0.1248, 0.415], ["Sb", 0.6307, 0.8563, 0.417], ["Sb", 0.8985, 0.6193, 0.4158], ["In", 0.0084, 0.2545, 0.3741], ["In", 0.2367, 0.9867, 0.3762], ["In", 0.0106, 0.7628, 0.374], ["In", 0.2485, 0.496, 0.3736], ["In", 0.4977, 0.2462, 0.3741], ["In", 0.7444, 0.9936, 0.3729], ["In", 0.4942, 0.7441, 0.3724], ["In", 0.7565, 0.5038, 0.3729], ["Sb", 0.125, 0.125, 0.3274], ["Sb", 0.375, 0.375, 0.3274], ["Sb", 0.125, 0.625, 0.3274], ["Sb", 0.375, 0.875, 0.3274], ["Sb", 0.625, 0.125, 0.3274], ["Sb", 0.875, 0.375, 0.3274], ["Sb", 0.625, 0.625, 0.3274], ["Sb", 0.875, 0.875, 0.3274], ["In", 0.0, 0.0, 0.2806], ["In", 0.25, 0.25, 0.2806], ["In", 0.0, 0.5, 0.2806], ["In", 0.25, 0.75, 0.2806], ["In", 0.5, 0.0, 0.2806], ["In", 0.75, 0.25, 0.2806], ["In", 0.5, 0.5, 0.2806], ["In", 0.75, 0.75, 0.2806], ["Sb", 0.125, 0.375, 0.2338], ["Sb", 0.375, 0.125, 0.2338], ["Sb", 0.125, 0.875, 0.2338], ["Sb", 0.375, 0.625, 0.2338], ["Sb", 0.625, 0.375, 0.2338], ["Sb", 0.875, 0.125, 0.2338], ["Sb", 0.625, 0.875, 0.2338], ["Sb", 0.875, 0.625, 0.2338], ["In", 0.0, 0.25, 0.1871], ["In", 0.25, 0.0, 0.1871], ["In", 0.0, 0.75, 0.1871], ["In", 0.25, 0.5, 0.1871], ["In", 0.5, 0.25, 0.1871], ["In", 0.75, 0.0, 0.1871], ["In", 0.5, 0.75, 0.1871], ["In", 0.75, 0.5, 0.1871], ["Sb", 0.125, 0.125, 0.1403], ["Sb", 0.375, 0.375, 0.1403], ["Sb", 0.125, 0.625, 0.1403], ["Sb", 0.375, 0.875, 0.1403], ["Sb", 0.625, 0.125, 0.1403], ["Sb", 0.875, 0.375, 0.1403], ["Sb", 0.625, 0.625, 0.1403], ["Sb", 0.875, 0.875, 0.1403], ["In", 0.0092, 0.9882, 0.0961], ["In", 0.2472, 0.2531, 0.0923], ["In", 0.988, 0.5122, 0.0971], ["In", 0.248, 0.7509, 0.096], ["In", 0.4931, 0.009, 0.094], ["In", 0.7449, 0.2505, 0.0944], ["In", 0.4994, 0.5014, 0.0942], ["In", 0.7428, 0.7551, 0.0927], ["Sb", 0.1232, 0.3985, 0.0559], ["Sb", 0.3798, 0.1374, 0.0447], ["Sb", 0.1208, 0.86, 0.0472], ["Sb", 0.3664, 0.6243, 0.0511], ["Sb", 0.6194, 0.3745, 0.0459], ["Sb", 0.8828, 0.1212, 0.0568], ["Sb", 0.6141, 0.8838, 0.0477], ["Sb", 0.872, 0.6285, 0.0468], ["In", 0.001, 0.2647, 0.016], ["In", 0.2536, 0.994, 0.0089], ["In", 0.0309, 0.7062, 0.9993], ["In", 0.2334, 0.5159, 0.9993], ["In", 0.4615, 0.3079, 0.9936], ["In", 0.7518, 0.0136, 0.0091], ["In", 0.4551, 0.7809, 0.0086], ["In", 0.782, 0.4694, 0.0056], ["Ti", 0.4313, 0.6132, 0.9321], ["O", 0.4823, 0.3332, 0.5734], ["Ti", 0.3747, 0.6102, 0.699], ["O", 0.9545, 0.9761, 0.9451], ["O", 0.1277, 0.9131, 0.8634], ["Ti", 0.5901, 0.4446, 0.5707], ["O", 0.1558, 0.4884, 0.8227], ["O", 0.1452, 0.3097, 0.7584], ["Ti", 0.0502, 0.0775, 0.943], ["O", 0.5224, 0.7, 0.553], ["Ta", 0.7971, 0.039, 0.7646], ["O", 0.5075, 0.6097, 0.7133], ["O", 0.7483, 0.0838, 0.6466], ["Ti", 0.8332, 0.9508, 0.64], ["Ti", 0.769, 0.8569, 0.5533], ["O", 0.1214, 0.376, 0.9538], ["O", 0.1414, 0.0108, 0.9689], ["O", 0.0709, 0.2478, 0.6177], ["O", 0.736, 0.7524, 0.516], ["Ti", 0.4467, 0.6379, 0.6057], ["Ti", 0.833, 0.1667, 0.6749], ["O", 0.2967, 0.0503, 0.6036], ["Ti", 0.0728, 0.5352, 0.7844], ["Ti", 0.6466, 0.6842, 0.817], ["Ti", 0.7492, 0.2433, 0.5523], ["O", 0.3851, 0.821, 0.8795], ["Ti", 0.2378, 0.5918, 0.5365], ["O", 0.055, 0.3679, 0.5475], ["Ti", 0.2685, 0.8027, 0.7572], ["O", 0.9542, 0.4677, 0.7729], ["Ti", 0.638, 0.652, 0.5286], ["O", 0.1427, 0.3655, 0.6794], ["O", 0.7947, 0.7833, 0.7497], ["O", 0.5918, 0.0575, 0.4921], ["O", 0.6936, 0.958, 0.7483], ["O", 0.5412, 0.5458, 0.9148], ["Ta", 0.8195, 0.2385, 0.9502], ["O", 0.8159, 0.9573, 0.5163], ["O", 0.6989, 0.4638, 0.8719], ["Ti", 0.7992, 0.8702, 0.8478], ["Ti", 0.6093, 0.5637, 0.7434], ["Ti", 0.4283, 0.3284, 0.9008], ["O", 0.5767, 0.4245, 0.7354], ["O", 0.5332, 0.7371, 0.6291], ["O", 0.5195, 0.3609, 0.9392], ["O", 0.3597, 0.2434, 0.9396], ["O", 0.2943, 0.6946, 0.7257], ["O", 0.3545, 0.5713, 0.823], ["O", 0.5128, 0.9852, 0.6049], ["O", 0.1336, 0.0299, 0.7996], ["Ti", 0.7897, 0.1029, 0.8614], ["Ti", 0.3271, 0.1209, 0.905], ["O", 0.1951, 0.1668, 0.926], ["O", 0.857, 0.0902, 0.7197], ["O", 0.8571, 0.9062, 0.593], ["O", 0.8699, 0.3416, 0.9873], ["O", 0.8818, 0.3893, 0.4718], ["Ta", 0.3848, 0.713, 0.8426], ["O", 0.9374, 0.4314, 0.693], ["O", 0.3038, 0.9121, 0.7335], ["O", 0.7105, 0.5207, 0.9574], ["Ti", 0.8166, 0.7339, 0.6999], ["O", 0.7619, 0.9046, 0.9671], ["O", 0.145, 0.5261, 0.8967], ["O", 0.4388, 0.865, 0.5021], ["O", 0.8614, 0.2868, 0.6471], ["O", 0.7736, 0.492, 0.6333], ["Ti", 0.1554, 0.785, 0.8802], ["O", 0.3002, 0.4715, 0.5336], ["O", 0.5462, 0.0126, 0.6822], ["O", 0.3623, 0.0031, 0.925], ["O", 0.6088, 0.708, 0.7683], ["O", 0.2897, 0.7171, 0.5112], ["O", 0.581, 0.6511, 0.4803], ["O", 0.5253, 0.2498, 0.7351], ["Ti", 0.4021, 0.18, 0.7579], ["Ti", 0.8196, 0.4582, 0.5101], ["O", 0.7855, 0.0034, 0.8204], ["Ta", 0.866, 0.4904, 0.7311], ["Ti", 0.1373, 0.047, 0.8513], ["O", 0.3412, 0.6418, 0.5721], ["O", 0.2653, 0.0812, 0.8615], ["O", 0.7428, 0.5594, 0.4934], ["O", 0.7804, 0.1577, 0.5069], ["Ti", 0.3857, 0.9434, 0.6112], ["O", 0.4415, 0.1954, 0.8788], ["O", 0.3597, 0.8448, 0.5769], ["O", 0.419, 0.3733, 0.4762], ["Ti", 0.5504, 0.2157, 0.8396], ["O", 0.0381, 0.0978, 0.8876], ["O", 0.6594, 0.1483, 0.8602], ["O", 0.7209, 0.3256, 0.9324], ["O", 0.9357, 0.5466, 0.9209], ["O", 0.6824, 0.8139, 0.8321], ["O", 0.0914, 0.2013, 0.8302], ["O", 0.3634, 0.5444, 0.966], ["O", 0.1479, 0.1521, 0.5654], ["O", 0.7313, 0.5685, 0.722], ["Ti", 0.8218, 0.3824, 0.6111], ["O", 0.5168, 0.5179, 0.6046], ["O", 0.7228, 0.2362, 0.7005], ["Ti", 0.9838, 0.2208, 0.8652], ["O", 0.8083, 0.9745, 0.8891], ["Ti", 0.454, 0.276, 0.6209], ["Ti", 0.4591, 0.3686, 0.7119], ["O", 0.3976, 0.0809, 0.7262], ["O", 0.281, 0.1726, 0.7854], ["Ti", 0.9228, 0.6842, 0.911], ["Ti", 0.6597, 0.7756, 0.637], ["O", 0.3457, 0.6196, 0.8918], ["O", 0.6363, 0.3109, 0.8062], ["O", 0.879, 0.2387, 0.574], ["Ti", 0.0089, 0.3291, 0.6586], ["O", 0.3676, 0.6229, 0.6488], ["Ta", 0.0662, 0.9584, 0.7564], ["O", 0.015, 0.6547, 0.7937], ["O", 0.7205, 0.3462, 0.516], ["Ti", 0.4255, 0.9521, 0.7058], ["Ti", 0.6211, 0.4302, 0.8327], ["O", 0.9319, 0.9686, 0.7714], ["Ti", 0.8825, 0.7089, 0.7847], ["O", 0.1587, 0.0989, 0.6588], ["Ti", 0.3519, 0.8571, 0.93], ["O", 0.3181, 0.2605, 0.5243], ["Ti", 0.3944, 0.3705, 0.5285], ["O", 0.1321, 0.8341, 0.7678], ["Ta", 0.999, 0.5048, 0.5695], ["O", 0.9721, 0.1842, 0.9638], ["Ti", 0.4022, 0.7734, 0.536], ["O", 0.1561, 0.5134, 0.742], ["O", 0.0917, 0.1052, 0.739], ["Ti", 0.0431, 0.0807, 0.6853], ["O", 0.3136, 0.255, 0.6221], ["O", 0.5192, 0.3597, 0.8593], ["O", 0.5058, 0.8636, 0.7335], ["Ti", 0.6003, 0.0456, 0.6389], ["Ti", 0.6357, 0.8293, 0.7395], ["O", 0.2222, 0.6965, 0.8494], ["O", 0.8822, 0.1806, 0.8329], ["Ta", 0.21, 0.1589, 0.6136], ["Ti", 0.688, 0.0458, 0.5254], ["O", 0.2239, 0.8079, 0.9255], ["Ta", 0.0248, 0.2361, 0.5609], ["O", 0.8961, 0.8148, 0.819], ["O", 0.3208, 0.4066, 0.882], ["O", 0.1049, 0.5844, 0.9767], ["Ti", 0.8549, 0.8903, 0.9326], ["O", 0.7678, 0.676, 0.6517], ["Ti", 0.0453, 0.4581, 0.9181], ["O", 0.6699, 0.137, 0.5654], ["O", 0.3455, 0.4729, 0.7118], ["O", 0.8262, 0.7802, 0.8928], ["O", 0.9764, 0.4245, 0.6167], ["Ti", 0.6447, 0.452, 0.9225], ["O", 0.3513, 0.8844, 0.9857], ["O", 0.6581, 0.9273, 0.5547], ["O", 0.5265, 0.6837, 0.8445], ["O", 0.7227, 0.741, 0.5884], ["O", 0.6695, 0.7785, 0.6941], ["O", 0.477, 0.3592, 0.6627], ["O", 0.5321, 0.1736, 0.6313], ["O", 0.955, 0.5347, 0.5176], ["O", 0.3393, 0.2978, 0.7307], ["O", 0.0009, 0.1609, 0.517], ["O", 0.3084, 0.3597, 0.9944], ["O", 0.8548, 0.4378, 0.5628], ["Ta", 0.2178, 0.2743, 0.9636], ["O", 0.7266, 0.1648, 0.7716], ["O", 0.6929, 0.3399, 0.5899], ["O", 0.7739, 0.3861, 0.7503], ["Ta", 0.6718, 0.2829, 0.7463], ["O", 0.9061, 0.6384, 0.7275], ["O", 0.9191, 0.6172, 0.591], ["O", 0.9318, 0.7595, 0.9542], ["O", 0.7409, 0.1444, 0.9747], ["Ta", 0.2133, 0.3921, 0.7232], ["O", 0.8571, 0.1813, 0.9016], ["O", 0.6889, 0.555, 0.5664], ["O", 0.9337, 0.054, 0.6518], ["O", 0.4488, 0.7495, 0.9487], ["O", 0.0349, 0.7215, 0.8874], ["Ti", 0.787, 0.6116, 0.6044], ["O", 0.5318, 0.4773, 0.5259], ["O", 0.7868, 0.6396, 0.81], ["O", 0.4875, 0.1575, 0.8016], ["O", 0.0522, 0.9469, 0.7035], ["O", 0.1567, 0.5929, 0.489], ["Ta", 0.2575, 0.5245, 0.8591], ["O", 0.9874, 0.2162, 0.6892], ["O", 0.1613, 0.2029, 0.0025], ["O", 0.3744, 0.9074, 0.6608], ["O", 0.8634, 0.8472, 0.6755], ["O", 0.1266, 0.569, 0.5686], ["O", 0.3569, 0.7868, 0.7984], ["O", 0.6098, 0.5358, 0.7994], ["Ti", 0.1481, 0.1805, 0.7809], ["O", 0.6877, 0.9117, 0.6363], ["O", 0.0013, 0.3471, 0.8885]]}, "structure_after_r2scan": {"lattice_angstrom": [[13.113, 0.0, 0.0], [0.0, 13.113, 0.0], [0.0, 0.0, 35.05]], "sites_fractional": [["In", 0.9046, 0.0683, 0.4888], ["In", 0.2993, 0.2653, 0.4636], ["In", 0.0284, 0.5114, 0.465], ["In", 0.2169, 0.7265, 0.4564], ["In", 0.4916, 0.9694, 0.4626], ["In", 0.7703, 0.2792, 0.458], ["In", 0.512, 0.5087, 0.4633], ["In", 0.7386, 0.7084, 0.4584], ["Sb", 0.14, 0.3675, 0.4239], ["Sb", 0.3782, 0.1096, 0.4187], ["Sb", 0.1042, 0.8914, 0.4291], ["Sb", 0.3726, 0.6221, 0.4183], ["Sb", 0.6254, 0.3829, 0.4154], ["Sb", 0.8735, 0.1276, 0.4147], ["Sb", 0.6297, 0.8609, 0.4181], ["Sb", 0.8976, 0.6261, 0.4155], ["In", 0.01, 0.2556, 0.3741], ["In", 0.2372, 0.988, 0.3755], ["In", 0.0128, 0.7658, 0.3732], ["In", 0.2494, 0.4974, 0.3733], ["In", 0.4991, 0.2474, 0.3738], ["In", 0.7448, 0.9946, 0.3729], ["In", 0.4962, 0.7461, 0.3725], ["In", 0.7581, 0.5062, 0.3727], ["Sb", 0.125, 0.125, 0.3274], ["Sb", 0.375, 0.375, 0.3274], ["Sb", 0.125, 0.625, 0.3274], ["Sb", 0.375, 0.875, 0.3274], ["Sb", 0.625, 0.125, 0.3274], ["Sb", 0.875, 0.375, 0.3274], ["Sb", 0.625, 0.625, 0.3274], ["Sb", 0.875, 0.875, 0.3274], ["In", 0.0, 0.0, 0.2806], ["In", 0.25, 0.25, 0.2806], ["In", 0.0, 0.5, 0.2806], ["In", 0.25, 0.75, 0.2806], ["In", 0.5, 0.0, 0.2806], ["In", 0.75, 0.25, 0.2806], ["In", 0.5, 0.5, 0.2806], ["In", 0.75, 0.75, 0.2806], ["Sb", 0.125, 0.375, 0.2338], ["Sb", 0.375, 0.125, 0.2338], ["Sb", 0.125, 0.875, 0.2338], ["Sb", 0.375, 0.625, 0.2338], ["Sb", 0.625, 0.375, 0.2338], ["Sb", 0.875, 0.125, 0.2338], ["Sb", 0.625, 0.875, 0.2338], ["Sb", 0.875, 0.625, 0.2338], ["In", 0.0, 0.25, 0.1871], ["In", 0.25, 0.0, 0.1871], ["In", 0.0, 0.75, 0.1871], ["In", 0.25, 0.5, 0.1871], ["In", 0.5, 0.25, 0.1871], ["In", 0.75, 0.0, 0.1871], ["In", 0.5, 0.75, 0.1871], ["In", 0.75, 0.5, 0.1871], ["Sb", 0.125, 0.125, 0.1403], ["Sb", 0.375, 0.375, 0.1403], ["Sb", 0.125, 0.625, 0.1403], ["Sb", 0.375, 0.875, 0.1403], ["Sb", 0.625, 0.125, 0.1403], ["Sb", 0.875, 0.375, 0.1403], ["Sb", 0.625, 0.625, 0.1403], ["Sb", 0.875, 0.875, 0.1403], ["In", 0.0036, 0.9943, 0.0962], ["In", 0.245, 0.2549, 0.092], ["In", 0.9897, 0.5099, 0.0961], ["In", 0.2468, 0.7532, 0.0964], ["In", 0.493, 0.0094, 0.0932], ["In", 0.7445, 0.2511, 0.0942], ["In", 0.5035, 0.4992, 0.094], ["In", 0.7454, 0.7528, 0.0915], ["Sb", 0.1258, 0.4006, 0.0524], ["Sb", 0.3792, 0.141, 0.0431], ["Sb", 0.1204, 0.8672, 0.0482], ["Sb", 0.3733, 0.6303, 0.0521], ["Sb", 0.6205, 0.3741, 0.0435], ["Sb", 0.8852, 0.1291, 0.0539], ["Sb", 0.6163, 0.8854, 0.0457], ["Sb", 0.8764, 0.6269, 0.044], ["In", 0.0029, 0.2685, 0.0103], ["In", 0.2506, 0.9976, 0.0082], ["In", 0.043, 0.7111, 0.0005], ["In", 0.2495, 0.5259, 0.9993], ["In", 0.4573, 0.3112, 0.9926], ["In", 0.7529, 0.0185, 0.0083], ["In", 0.4598, 0.7815, 0.0059], ["In", 0.7843, 0.4666, 0.0025], ["Ti", 0.4387, 0.613, 0.9287], ["O", 0.4763, 0.3487, 0.5721], ["Ti", 0.3675, 0.6267, 0.697], ["O", 0.9668, 0.974, 0.9355], ["O", 0.1409, 0.8956, 0.8609], ["Ti", 0.5868, 0.4605, 0.571], ["O", 0.1554, 0.4776, 0.8181], ["O", 0.1351, 0.3208, 0.7522], ["Ti", 0.0573, 0.0803, 0.9372], ["O", 0.5154, 0.7104, 0.5513], ["Ta", 0.7996, 0.0601, 0.7695], ["O", 0.4985, 0.6304, 0.7136], ["O", 0.7407, 0.0953, 0.6483], ["Ti", 0.8237, 0.9633, 0.6402], ["Ti", 0.7592, 0.8666, 0.5534], ["O", 0.1044, 0.3685, 0.9504], ["O", 0.1464, 0.0149, 0.9644], ["O", 0.065, 0.2549, 0.6169], ["O", 0.7259, 0.758, 0.5173], ["Ti", 0.4413, 0.6524, 0.6043], ["Ti", 0.8267, 0.179, 0.6767], ["O", 0.2886, 0.0489, 0.6045], ["Ti", 0.0669, 0.5346, 0.783], ["Ti", 0.6411, 0.6863, 0.8177], ["Ti", 0.7441, 0.2531, 0.5511], ["O", 0.3386, 0.8035, 0.8778], ["Ti", 0.2326, 0.5987, 0.5349], ["O", 0.0475, 0.3761, 0.5463], ["Ti", 0.2589, 0.8081, 0.7565], ["O", 0.9462, 0.4712, 0.7713], ["Ti", 0.6257, 0.6544, 0.5257], ["O", 0.137, 0.3823, 0.6751], ["O", 0.7941, 0.7908, 0.7501], ["O", 0.5867, 0.068, 0.4911], ["O", 0.706, 0.9725, 0.7483], ["O", 0.5453, 0.5448, 0.9083], ["Ta", 0.8211, 0.2353, 0.9443], ["O", 0.8069, 0.9653, 0.5161], ["O", 0.6962, 0.4599, 0.8676], ["Ti", 0.7982, 0.8637, 0.8493], ["Ti", 0.6008, 0.5787, 0.7429], ["Ti", 0.424, 0.3254, 0.9007], ["O", 0.567, 0.44, 0.7329], ["O", 0.5306, 0.7492, 0.6284], ["O", 0.5179, 0.3609, 0.938], ["O", 0.3585, 0.2361, 0.9387], ["O", 0.2798, 0.7098, 0.7208], ["O", 0.3547, 0.5552, 0.8224], ["O", 0.5037, 0.9964, 0.6071], ["O", 0.1282, 0.0425, 0.7991], ["Ti", 0.7754, 0.0886, 0.8602], ["Ti", 0.3256, 0.1185, 0.9024], ["O", 0.1924, 0.17, 0.9206], ["O", 0.8555, 0.1104, 0.7231], ["O", 0.8466, 0.9254, 0.5927], ["O", 0.8719, 0.3417, 0.9799], ["O", 0.8804, 0.3979, 0.4695], ["Ta", 0.3731, 0.6961, 0.8404], ["O", 0.9281, 0.4387, 0.692], ["O", 0.3046, 0.9214, 0.7383], ["O", 0.7092, 0.5134, 0.954], ["Ti", 0.8109, 0.7427, 0.7001], ["O", 0.7796, 0.9051, 0.9689], ["O", 0.1302, 0.5044, 0.8919], ["O", 0.4292, 0.8776, 0.5035], ["O", 0.8546, 0.2942, 0.6458], ["O", 0.7697, 0.5019, 0.6329], ["Ti", 0.1792, 0.7751, 0.8826], ["O", 0.2934, 0.4774, 0.5289], ["O", 0.539, 0.0339, 0.6847], ["O", 0.3578, 0.9983, 0.9217], ["O", 0.6079, 0.7224, 0.7698], ["O", 0.282, 0.7277, 0.5112], ["O", 0.578, 0.6582, 0.4768], ["O", 0.5138, 0.264, 0.7331], ["Ti", 0.3908, 0.1953, 0.7565], ["Ti", 0.8174, 0.4648, 0.5085], ["O", 0.7671, 0.9889, 0.8205], ["Ta", 0.858, 0.4984, 0.7302], ["Ti", 0.1426, 0.028, 0.8497], ["O", 0.3372, 0.6434, 0.5698], ["O", 0.2654, 0.0793, 0.8582], ["O", 0.7393, 0.5665, 0.493], ["O", 0.7753, 0.1656, 0.5061], ["Ti", 0.3812, 0.9458, 0.6147], ["O", 0.4376, 0.1934, 0.877], ["O", 0.3604, 0.842, 0.5817], ["O", 0.4219, 0.3737, 0.4777], ["Ti", 0.543, 0.2187, 0.8375], ["O", 0.0432, 0.0976, 0.8789], ["O", 0.6487, 0.1447, 0.8571], ["O", 0.7212, 0.3196, 0.9256], ["O", 0.9351, 0.5427, 0.9214], ["O", 0.6776, 0.807, 0.8391], ["O", 0.0633, 0.2314, 0.8206], ["O", 0.3885, 0.5478, 0.967], ["O", 0.1437, 0.1589, 0.5648], ["O", 0.7234, 0.5814, 0.7221], ["Ti", 0.816, 0.3925, 0.6103], ["O", 0.5116, 0.5332, 0.6049], ["O", 0.7139, 0.2479, 0.6999], ["Ti", 0.9693, 0.2112, 0.8571], ["O", 0.8007, 0.966, 0.8893], ["Ti", 0.4488, 0.2871, 0.6194], ["Ti", 0.4503, 0.3842, 0.7102], ["O", 0.3793, 0.0971, 0.7242], ["O", 0.2718, 0.1945, 0.7855], ["Ti", 0.9386, 0.6823, 0.9123], ["Ti", 0.6552, 0.788, 0.639], ["O", 0.3412, 0.6044, 0.892], ["O", 0.6216, 0.3205, 0.8042], ["O", 0.8734, 0.2476, 0.573], ["Ti", 0.003, 0.3393, 0.6571], ["O", 0.3606, 0.64, 0.6471], ["Ta", 0.061, 0.9688, 0.7557], ["O", 0.0132, 0.6547, 0.7929], ["O", 0.7196, 0.3536, 0.5137], ["Ti", 0.4224, 0.9664, 0.7091], ["Ti", 0.6067, 0.4377, 0.832], ["O", 0.9297, 0.9802, 0.773], ["Ti", 0.8805, 0.7136, 0.7844], ["O", 0.1515, 0.1059, 0.6581], ["Ti", 0.3435, 0.8554, 0.932], ["O", 0.3086, 0.2647, 0.5235], ["Ti", 0.3849, 0.3731, 0.5283], ["O", 0.1234, 0.8424, 0.7666], ["Ta", 0.9923, 0.5144, 0.5682], ["O", 0.9737, 0.1813, 0.958], ["Ti", 0.3945, 0.7831, 0.5364], ["O", 0.1468, 0.5267, 0.7392], ["O", 0.0896, 0.1137, 0.7375], ["Ti", 0.0358, 0.0913, 0.6848], ["O", 0.3099, 0.2589, 0.6194], ["O", 0.5111, 0.3592, 0.859], ["O", 0.5109, 0.8882, 0.7377], ["Ti", 0.5935, 0.0585, 0.6409], ["Ti", 0.6401, 0.8471, 0.7421], ["O", 0.2133, 0.6684, 0.8486], ["O", 0.8679, 0.1508, 0.8247], ["Ta", 0.2057, 0.162, 0.6125], ["Ti", 0.6805, 0.0549, 0.5253], ["O", 0.2148, 0.8082, 0.9324], ["Ta", 0.0195, 0.2447, 0.5608], ["O", 0.8975, 0.8178, 0.8185], ["O", 0.3122, 0.3971, 0.8836], ["O", 0.1285, 0.6019, 0.9762], ["Ti", 0.8654, 0.8852, 0.9325], ["O", 0.757, 0.6826, 0.6537], ["Ti", 0.0278, 0.44, 0.9135], ["O", 0.6626, 0.1485, 0.5643], ["O", 0.3379, 0.4889, 0.7084], ["O", 0.8418, 0.7754, 0.8929], ["O", 0.9702, 0.4331, 0.6156], ["Ti", 0.6428, 0.4456, 0.9197], ["O", 0.3509, 0.8857, 0.9851], ["O", 0.6474, 0.9362, 0.5539], ["O", 0.5154, 0.6876, 0.8442], ["O", 0.7245, 0.758, 0.5916], ["O", 0.6645, 0.7934, 0.6961], ["O", 0.4683, 0.3712, 0.6607], ["O", 0.5306, 0.1876, 0.6294], ["O", 0.9515, 0.5433, 0.5162], ["O", 0.3306, 0.3147, 0.7293], ["O", 0.9954, 0.1684, 0.517], ["O", 0.3056, 0.3691, 0.9866], ["O", 0.8494, 0.4459, 0.5613], ["Ta", 0.2144, 0.2781, 0.9588], ["O", 0.7125, 0.1775, 0.7706], ["O", 0.6868, 0.3535, 0.5879], ["O", 0.7625, 0.3976, 0.7492], ["Ta", 0.6603, 0.2949, 0.7454], ["O", 0.9011, 0.6452, 0.7259], ["O", 0.9126, 0.6262, 0.5902], ["O", 0.9429, 0.7607, 0.9549], ["O", 0.7445, 0.1426, 0.9698], ["Ta", 0.2058, 0.4075, 0.7195], ["O", 0.8518, 0.171, 0.8952], ["O", 0.685, 0.5707, 0.5676], ["O", 0.9248, 0.0649, 0.6526], ["O", 0.4479, 0.7534, 0.9446], ["O", 0.0531, 0.7157, 0.8902], ["Ti", 0.7812, 0.6249, 0.6051], ["O", 0.5382, 0.4998, 0.5254], ["O", 0.7824, 0.6428, 0.8072], ["O", 0.4779, 0.166, 0.7986], ["O", 0.042, 0.9566, 0.7031], ["O", 0.1527, 0.6011, 0.4873], ["Ta", 0.2473, 0.5141, 0.8579], ["O", 0.9826, 0.2275, 0.6884], ["O", 0.1643, 0.2051, 0.9979], ["O", 0.3743, 0.9122, 0.6651], ["O", 0.8541, 0.8552, 0.6739], ["O", 0.1215, 0.5758, 0.5669], ["O", 0.3431, 0.7713, 0.7967], ["O", 0.6006, 0.5451, 0.798], ["Ti", 0.1387, 0.1972, 0.778], ["O", 0.6775, 0.9254, 0.6373], ["O", 0.9765, 0.334, 0.8843]]}, "definitions": "The barrier for holes is the channel's valence edge less the insulator's, and that for electrons is the insulator's conduction edge less the channel's. By our own rule, the glass's valence edge passes over one filled level for every 20 anions, which in oxides usually puts it 0.2 to 0.7 eV under the highest, and with nitrogen can put it further. Its conduction edge passes over up to as many empty levels that are spread over fewer than ten atoms.", "notes_on_the_results": {"caveats": ["The channel has next to no gap in this calculation, and any that the real one has would lower the barrier for electrons."]}, "run_times": ["r²SCAN and HSE06 on the channel's crystal in our DFT code (8 atoms): 59 s on 16 vCPUs (AMD EPYC).", "melt, quench and vibrations of the glass with PET-MAD, 6 runs (93 atoms): 1,829 to 2,070 s each on 4 vCPUs (AMD EPYC).", "r²SCAN relaxation of the glass in our DFT code, 6 runs (93 atoms): 192 to 493 s each on 16 vCPUs (AMD EPYC, Intel Xeon).", "levels of the glass in our DFT code, once with HSE06 and twice with dielectric-dependent PBE0, 6 runs (93 atoms): 245 to 669 s each on 16 vCPUs (AMD EPYC, Intel Xeon).", "melt and quench of the insulator on the channel with PET-MAD, 10 runs (286 atoms): 699 to 1,769 s each on 16 vCPUs (AMD EPYC, Intel Xeon).", "r²SCAN relaxation of the stack in our DFT code, 10 runs (286 atoms): 529 to 2,100 s each on 16 vCPUs (AMD EPYC, Intel Xeon)."]}